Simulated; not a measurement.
{"formula": "MoB", "space_group": "Cmcm", "property": "orbital make-up of the electronic states", "method": {"name": "r²SCAN, with Löwdin's projections of the states", "program": "our DFT code", "known_error": "In our tests on 61 crystals, our DFT code and VASP agreed within 0.05 eV on a centre and 1 point on a share nine times in ten, but another choice of orbitals often changes a share by 10 to 60% of itself, and typically moves a centre by 0.1 eV, or by 0.3 for an early metal's d and 0.7 for a metal's p."}, "notes": ["Our DFT code projects the states on free atoms' orbitals, made orthogonal by Löwdin's method, and our own script averages over energy, so counts and shares are approximate.", "A shell's centre is the mean energy of the middle 80% of its filled states, over all its element's atoms, and its marks are the means around their 10% and 90% points. Its count includes its share of the bonds, so a formally empty shell has one too.", "Energies are from the Fermi level, and states are counted down to −17 eV. A shell may have gaps between its marks, so its centre is a mean and needn't be a level. Weight in a distant band can pull a mark far out, and the centre too.", "Densities of states are of both spins, and are converged to about 5%, except beside narrow peaks and in dips. Those at the Fermi level are averaged over about 0.1 eV, so beside a steep edge they take in its tail.", "The rest of the states lies in shells that aren't named, such as most elements' outer s, or in no orbital, as between the atoms. Most metals' empty p shells aren't projected on, so their neighbours' counts and shares take in part of that weight.", "The remaining notes are on the crystal's structure and ground state.", "A real form can lie above another if it is made at high pressure or temperature. DFT can also misrank two forms, as r²SCAN puts rutile above anatase, and hcp Co above bcc."], "structure": {"cell": {"a": 3.147, "b": 8.493, "c": 3.083}, "sites": [["Mo", "4c", 0, 0.1444, 0.25], ["B", "4c", 0, 0.4402, 0.25]], "relaxed_in": "r²SCAN", "starting_structure": "a calculated one from the Materials Project"}, "values": {"filled_shells": {"Mo 4d": {"electrons_per_atom": 5.1, "centre_eV": -3.79, "lower_mark_eV": -7.7, "upper_mark_eV": -0.8}, "B 2p": {"electrons_per_atom": 2.4, "centre_eV": -5.46, "lower_mark_eV": -9.6, "upper_mark_eV": -2.8}}, "states_at_the_fermi_level_per_eV_per_atom": 0.43, "mean_states_per_eV_per_atom_in_ranges_from_the_fermi_level": {"−1.5 to 0 eV": 0.34, "−0.3 to 0 eV": 0.42, "0 to 0.3 eV": 0.42, "0 to 1.5 eV": 0.51}, "shares_at_the_fermi_level_percent": {"Mo 4d": 87, "B 2p": 11, "the rest": 3}, "states_at_the_fermi_level_per_eV_per_atom_of_its_element": {"Mo 4d": 0.74, "B 2p": 0.09}}, "ground_state": {"method": "r²SCAN", "program": "our DFT code", "energy_above_hull_meV_per_atom": 12, "magnetic_order": "none"}, "notes_on_the_results": {"notes": ["Within 1.5 eV of the Fermi level the density of states, per eV and atom and averaged over about 0.1 eV, is highest (0.82) at the upper end of that range. Within 1.5 eV of the Fermi level it is lowest (0.22) at the lower end of that range.", "The remaining notes are on the crystal's structure and ground state.", "The crystal lies 12 meV per atom above another structure of this formula, a measured one (COD 9008953) in space group I4_1/amd."]}, "run_times": {"this_property": ["Our DFT code, r²SCAN single point with density of states (4 atoms, 12×12×12 k-mesh, 10,164-point k-mesh for the density of states): 6 s on 16 vCPUs (AMD EPYC)."]}}